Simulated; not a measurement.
{"formula": "SiO2", "space_group": "P3_221", "property": "phonon-limited carrier mobility", "of": {"carriers": "electrons"}, "method": {"name": "Iterated Boltzmann equation with all phonons and electron–phonon matrix elements in PBEsol at the structure given, dipoles and quadrupoles included, on bands that our own script fitted to HSE06's, without spin–orbit coupling", "program": "ABINIT 10.8.3, and our DFT code for HSE06's bands", "known_error": "It leaves out defects, dopants, polarons and two-phonon scattering, and in our tests ten mobilities of crystals without oxygen came out 0.7 to 3.2 times those measured, and those of KTaO₃'s and anatase's electrons, which lie in bands of d states, five and eight times."}, "notes": ["Values without an axis are means over directions.", "The acoustic phonons' share is that of the resistivity's mean over directions, on the coarser mesh of wavevectors.", "The remaining notes are on the crystal's structure and ground state.", "The gap in r²SCAN is typically 20 to 30% too narrow, by our tests."], "caution": "Some of these results are doubtful; see the notes after them.", "structure": {"cell": {"a": 4.922, "c": 5.417}, "sites": [["Si", "3a", 0.4692, 0, "2/3"], ["O", "6c", 0.1446, 0.7313, 0.5485]], "relaxed_in": "r²SCAN", "starting_structure": "a measured one from the Crystallography Open Database"}, "values": {"drift_mobility_300K_cm2_per_V_s": 130, "drift_mobility_by_axis_300K_cm2_per_V_s": {"a": 130, "c": 150}, "weighted_mobility_300K_cm2_per_V_s": 46, "diffusion_coefficient_300K_cm2_per_s": 3.4, "momentum_relaxation_time_300K_fs": 38, "acoustic_branches_share_of_resistance_to_nearest_5_percent": 5, "conductivity_mass_300K_in_electron_masses": 0.5, "density_of_states_mass_of_all_valleys_300K_in_electron_masses": 0.5, "effective_density_of_states_300K_1e19_per_cm3": 0.88, "modelled_seebeck_coefficient_at_1e18_per_cm3_300K_microvolt_per_K": -350, "modelled_highest_power_factor_300K_microwatt_per_cm_K2": 4.8, "electronic_permittivity": 2.3, "static_permittivity": 4.5, "highest_phonon_energy_meV": 155}, "measured": ["The measured static permittivity is 4.64, along c, at 1 kHz, at 300 K, by the method of substitution, on a single crystal (Fontanella et al., Journal of Applied Physics, 1974).", "The measured static permittivity is 4.52, in the basal plane, at 1 kHz, at 300 K, by the method of substitution, on a single crystal (Fontanella et al., Journal of Applied Physics, 1974).", "A static permittivity can change greatly with temperature where a phonon is soft."], "ground_state": {"method": "r²SCAN", "program": "our DFT code", "energy_above_hull_meV_per_atom": 0, "magnetic_order": "none"}, "notes_on_the_results": {"notes": ["The electrons lie in one valley at Γ.", "The permittivities are PBEsol's, with its gap widened by 1.92 eV, as much as HSE06 widens it between PBEsol's edges. 1/ε∞ − 1/ε₀, together with the polar phonons' energy, sets how strongly those of long wavelength scatter. At shorter wavelengths the scattering keeps more of PBEsol's own screening.", "The Seebeck coefficient and the power factor are from a model with these carriers alone, in which the conductivity is a power of the energy, fitted to the Boltzmann equation's solution. The power factor is the highest within the doping that the model covers, at about 9 × 10¹⁸ per cm³. The model leaves out scattering by dopants, screening by their carriers, and phonon drag. In our tests on 19 samples of seven crystals, within the doping that it covers, it gave 0.3 to 1.4 times the measured Seebeck coefficients, and typically 0.8 times. It gave 1.2 to 6 times four measured power factors. Whether a crystal with so wide a gap can be doped that far isn't calculated. With a third as many wavevectors the power factor is 8% higher.", "With PBEsol's own bands (conductivity mass 0.51 mₑ) and electronic permittivity (2.5), the mobility would be about the same. With a third as many wavevectors for the carriers, the mobility is 8% higher, so a finer mesh would probably lower it further. That is for the mean. The coarser mesh gives 140 in the basal plane and 160 along c."]}, "run_times": {"this_property": ["ABINIT, PBEsol search for band valleys with its ground state (9 atoms): 3.3 min on 32 vCPUs (AMD EPYC).", "ABINIT, PBEsol DFPT electron–phonon coupling with its ground state and iterative Boltzmann mobilities (9 atoms, 48-point q-mesh, k-meshes up to 42×42×34 near the band edge): 75 min on 60 vCPUs (Intel Xeon)."]}}